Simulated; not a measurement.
{"series": "Ions by the loss of Br from MBr(CO)2, in the gas", "what_changes": "the central atom, M", "about": "These values are gathered from the members' own records, and the series may have further members that aren't given here. A pair of members is compared in the methods that have both. The methods disagree on it if two put it in opposite orders, each by more than any stated margin, and it's otherwise too close to tell if one is within that margin. Signs are counted likewise. A percentage is null where the mean size is within the margin. Agreement between methods doesn't show that they're right.", "quantities": [{"quantity": "the threshold at 0 K of dissociative attachment, with the electron on what is lost, in eV", "methods_and_checks": ["A threshold is the least energy that an electron has to bring for the parts at rest, with no barrier or resonance calculated, and a negative one means that the step gives out energy. Single points in PySCF, in a triple-zeta basis with diffuse functions (quadruple zeta for CCSD(T)), on ωB97X-D3(BJ) structures, with a shared spin–orbit shift and, unless the value is vertical, zero-point energy. A member may never have been made. Each ion has the lowest form that any start reached. Other isomers weren't searched for, and may lie lower. Thresholds of attachment aren't checked against measurements."], "members": [{"member": "e⁻ + MoBr(CO)2 → Mo(CO)2 + Br⁻", "note": "The methods disagree on the spin of MoBr(CO)2: the doublet is lower in B2GP-PLYP-D3(BJ), by up to 0.06 eV. The relaxed MoBr(CO)2 is taken as the quartet in every method. The singlet of Mo(CO)2 lies too close to its triplet to be sure of its spin.", "ωB97M-V": 0.57, "PBE0-D3(BJ)": 0.48, "r²SCAN-D4": 0.42, "B2GP-PLYP-D3(BJ)": 0.4, "CCSD(T)": 0.46}, {"member": "e⁻ + MnBr(CO)2 → Mn(CO)2 + Br⁻", "note": "In the reference determinant of B2GP-PLYP-D3(BJ), MnBr(CO)2 is a mixture of spins (⟨S²⟩ is 6.58, against 6.00 for a pure quintet), which makes B2GP-PLYP-D3(BJ) less sure. In the reference determinant of CCSD(T), Mn(CO)2 is a mixture of spins (⟨S²⟩ is 4.17, against 3.75 for a pure quartet), which makes CCSD(T) and B2GP-PLYP-D3(BJ) less sure.", "ωB97M-V": 0.65, "PBE0-D3(BJ)": 0.31, "r²SCAN-D4": -0.07, "B2GP-PLYP-D3(BJ)": 0.1, "CCSD(T)": 0.45}, {"member": "e⁻ + FeBr(CO)2 → Fe(CO)2 + Br⁻", "note": "The methods disagree on the spin of FeBr(CO)2: the doublet is lower in r²SCAN-D4 and B2GP-PLYP-D3(BJ), by up to 0.14 eV. The relaxed FeBr(CO)2 is taken as the quartet in every method. The double hybrid lies 0.70 eV outside the other functionals' range for this value. Either side may be wrong, as where one determinant describes a species badly. Its own record has more doubts.", "ωB97M-V": 0.43, "PBE0-D3(BJ)": 0.43, "r²SCAN-D4": 0.51, "B2GP-PLYP-D3(BJ)": -0.28, "CCSD(T)": 0.18}, {"member": "e⁻ + RuBr(CO)2 → Ru(CO)2 + Br⁻", "ωB97M-V": 0.19, "PBE0-D3(BJ)": 0.25, "r²SCAN-D4": 0.27, "B2GP-PLYP-D3(BJ)": 0.0, "CCSD(T)": 0.04}, {"member": "e⁻ + CoBr(CO)2 → Co(CO)2 + Br⁻", "note": "The double hybrid lies 0.82 eV outside the other functionals' range for this value. Either side may be wrong, as where one determinant describes a species badly. In the reference determinant of B2GP-PLYP-D3(BJ), Co(CO)2 is a mixture of spins (⟨S²⟩ is 0.92, against 0.75 for a pure doublet), which makes B2GP-PLYP-D3(BJ) less sure.", "ωB97M-V": 0.12, "PBE0-D3(BJ)": 0.14, "r²SCAN-D4": 0.05, "B2GP-PLYP-D3(BJ)": -0.77, "CCSD(T)": -0.14}, {"member": "e⁻ + RhBr(CO)2 → Rh(CO)2 + Br⁻", "ωB97M-V": -0.14, "PBE0-D3(BJ)": -0.07, "r²SCAN-D4": 0.01, "B2GP-PLYP-D3(BJ)": -0.06, "CCSD(T)": -0.01}, {"member": "e⁻ + IrBr(CO)2 → Ir(CO)2 + Br⁻", "ωB97M-V": -0.06, "PBE0-D3(BJ)": 0.22, "r²SCAN-D4": 0.34, "B2GP-PLYP-D3(BJ)": 0.26, "CCSD(T)": 0.15}, {"member": "e⁻ + PtBr(CO)2 → Pt(CO)2 + Br⁻", "ωB97M-V": -1.62, "PBE0-D3(BJ)": -1.53, "r²SCAN-D4": -1.46, "B2GP-PLYP-D3(BJ)": -1.72, "CCSD(T)": -1.75}], "agreement": {"margin": 0.05, "all methods": {"on_each_member's_sign": {"agree": 2, "disagree": 4, "too_close_to_tell": 2}, "on_each_pair's_order": {"agree": 14, "disagree": 13, "too_close_to_tell": 1}}, "PBE0-D3(BJ) against ωB97M-V": {"on_each_member's_sign": {"agree": 7, "disagree": 1}, "on_each_pair's_order": {"agree": 23, "disagree": 3, "too_close_to_tell": 2}, "mean_difference": 0.0113, "mean_absolute_difference_as_percent_of_the_mean_size": 25.1, "mean_absolute_difference_in_changes_between_members_as_percent_of_their_mean_size": 26.2}, "r²SCAN-D4 against ωB97M-V": {"on_each_member's_sign": {"agree": 4, "disagree": 2, "too_close_to_tell": 2}, "on_each_pair's_order": {"agree": 18, "disagree": 9, "too_close_to_tell": 1}, "mean_difference": -0.00875, "mean_absolute_difference_as_percent_of_the_mean_size": 47.9, "mean_absolute_difference_in_changes_between_members_as_percent_of_their_mean_size": 47.9}, "B2GP-PLYP-D3(BJ) against ωB97M-V": {"on_each_member's_sign": {"agree": 4, "disagree": 3, "too_close_to_tell": 1}, "on_each_pair's_order": {"agree": 20, "disagree": 8}, "mean_difference": -0.276, "mean_absolute_difference_as_percent_of_the_mean_size": 79.6, "mean_absolute_difference_in_changes_between_members_as_percent_of_their_mean_size": 65.7}, "CCSD(T) against ωB97M-V": {"on_each_member's_sign": {"agree": 4, "disagree": 2, "too_close_to_tell": 2}, "on_each_pair's_order": {"agree": 22, "disagree": 3, "too_close_to_tell": 3}, "mean_difference": -0.095, "mean_absolute_difference_as_percent_of_the_mean_size": 38.1, "mean_absolute_difference_in_changes_between_members_as_percent_of_their_mean_size": 26.1}}}, {"quantity": "the threshold at 0 K of dissociative ionisation, in eV", "methods_and_checks": ["A threshold is the least energy that an electron has to bring for the parts at rest, with no barrier or resonance calculated, and a negative one means that the step gives out energy. Single points in PySCF, in a triple-zeta basis with diffuse functions (quadruple zeta for CCSD(T)), on ωB97X-D3(BJ) structures, with a shared spin–orbit shift and, unless the value is vertical, zero-point energy. A member may never have been made. Each ion has the lowest form that any start reached. Other isomers weren't searched for, and may lie lower. The check that follows covers only the members that are marked as within it. On 16 measured thresholds of dissociative ionisation (of halomethanes, three hydrides and three carbonyls), ωB97M-V is off by a mean of 0.25 eV (2.1%), which passes the limit of 3% that was set beforehand, as do its trends."], "members": [{"member": "e⁻ + MoBr(CO)2 → Mo(CO)2⁺ + Br + 2 e⁻", "note": "The methods disagree on the spin of MoBr(CO)2: the doublet is lower in B2GP-PLYP-D3(BJ), by up to 0.06 eV. The relaxed MoBr(CO)2 is taken as the quartet in every method. CCSD(T) is unsure, since its triples move it by 0.62 eV for this value.", "ωB97M-V": 10.43, "PBE0-D3(BJ)": 10.82, "r²SCAN-D4": 11.07, "B2GP-PLYP-D3(BJ)": 10.75, "CCSD(T)": 10.53}, {"member": "e⁻ + MnBr(CO)2 → Mn(CO)2⁺ + Br + 2 e⁻", "note": "In the reference determinant of B2GP-PLYP-D3(BJ), MnBr(CO)2 is a mixture of spins (⟨S²⟩ is 6.58, against 6.00 for a pure quintet), which makes B2GP-PLYP-D3(BJ) less sure.", "ωB97M-V": 10.03, "PBE0-D3(BJ)": 10.23, "r²SCAN-D4": 10.47, "B2GP-PLYP-D3(BJ)": 9.83, "CCSD(T)": 10.24}, {"member": "e⁻ + FeBr(CO)2 → Fe(CO)2⁺ + Br + 2 e⁻", "note": "The methods disagree on the spin of FeBr(CO)2: the doublet is lower in r²SCAN-D4 and B2GP-PLYP-D3(BJ), by up to 0.14 eV. The relaxed FeBr(CO)2 is taken as the quartet in every method. In the reference determinant of B2GP-PLYP-D3(BJ), FeBr(CO)2 is a mixture of spins (⟨S²⟩ is 4.08, against 3.75 for a pure quartet), which makes B2GP-PLYP-D3(BJ) less sure.", "ωB97M-V": 9.94, "PBE0-D3(BJ)": 10.1, "r²SCAN-D4": 10.48, "B2GP-PLYP-D3(BJ)": 9.79, "CCSD(T)": 10.09}, {"member": "e⁻ + RuBr(CO)2 → Ru(CO)2⁺ + Br + 2 e⁻", "ωB97M-V": 10.63, "PBE0-D3(BJ)": 10.96, "r²SCAN-D4": 11.19, "B2GP-PLYP-D3(BJ)": 11.06, "CCSD(T)": 10.94}, {"member": "e⁻ + CoBr(CO)2 → Co(CO)2⁺ + Br + 2 e⁻", "ωB97M-V": 10.0, "PBE0-D3(BJ)": 10.25, "r²SCAN-D4": 10.71, "B2GP-PLYP-D3(BJ)": 10.21, "CCSD(T)": 10.27}, {"member": "e⁻ + RhBr(CO)2 → Rh(CO)2⁺ + Br + 2 e⁻", "note": "The methods disagree on the spin of Rh(CO)2⁺: the triplet is lower in ωB97M-V, by up to 0.08 eV. The relaxed Rh(CO)2⁺ is taken as the singlet in every method.", "ωB97M-V": 10.75, "PBE0-D3(BJ)": 11.05, "r²SCAN-D4": 11.34, "B2GP-PLYP-D3(BJ)": 11.16, "CCSD(T)": 11.03}, {"member": "e⁻ + IrBr(CO)2 → Ir(CO)2⁺ + Br + 2 e⁻", "note": "The triplet of Ir(CO)2⁺ lies too close to its singlet to be sure of its spin.", "ωB97M-V": 11.65, "PBE0-D3(BJ)": 11.94, "r²SCAN-D4": 12.17, "B2GP-PLYP-D3(BJ)": 12.02, "CCSD(T)": 11.85}, {"member": "e⁻ + PtBr(CO)2 → Pt(CO)2⁺ + Br + 2 e⁻", "ωB97M-V": 10.32, "PBE0-D3(BJ)": 10.74, "r²SCAN-D4": 11.17, "B2GP-PLYP-D3(BJ)": 10.68, "CCSD(T)": 10.59}], "agreement": {"margin": 0.05, "all methods": {"on_each_member's_sign": {"agree": 8, "disagree": 0}, "on_each_pair's_order": {"agree": 24, "disagree": 1, "too_close_to_tell": 3}}, "PBE0-D3(BJ) against ωB97M-V": {"on_each_member's_sign": {"agree": 8, "disagree": 0}, "on_each_pair's_order": {"agree": 27, "disagree": 0, "too_close_to_tell": 1}, "mean_difference": 0.293, "mean_absolute_difference_as_percent_of_the_mean_size": 2.8, "mean_absolute_difference_in_changes_between_members_as_percent_of_their_mean_size": 17.1}, "r²SCAN-D4 against ωB97M-V": {"on_each_member's_sign": {"agree": 8, "disagree": 0}, "on_each_pair's_order": {"agree": 24, "disagree": 1, "too_close_to_tell": 3}, "mean_difference": 0.606, "mean_absolute_difference_as_percent_of_the_mean_size": 5.8, "mean_absolute_difference_in_changes_between_members_as_percent_of_their_mean_size": 23.5}, "B2GP-PLYP-D3(BJ) against ωB97M-V": {"on_each_member's_sign": {"agree": 8, "disagree": 0}, "on_each_pair's_order": {"agree": 26, "disagree": 0, "too_close_to_tell": 2}, "mean_difference": 0.219, "mean_absolute_difference_as_percent_of_the_mean_size": 2.9, "mean_absolute_difference_in_changes_between_members_as_percent_of_their_mean_size": 43.8}, "CCSD(T) against ωB97M-V": {"on_each_member's_sign": {"agree": 8, "disagree": 0}, "on_each_pair's_order": {"agree": 26, "disagree": 1, "too_close_to_tell": 1}, "mean_difference": 0.224, "mean_absolute_difference_as_percent_of_the_mean_size": 2.1, "mean_absolute_difference_in_changes_between_members_as_percent_of_their_mean_size": 13.6}}}, {"quantity": "the threshold at 0 K of dissociative attachment, with the electron on what remains, in eV", "methods_and_checks": ["A threshold is the least energy that an electron has to bring for the parts at rest, with no barrier or resonance calculated, and a negative one means that the step gives out energy. Single points in PySCF, in a triple-zeta basis with diffuse functions (quadruple zeta for CCSD(T)), on ωB97X-D3(BJ) structures, with a shared spin–orbit shift and, unless the value is vertical, zero-point energy. A member may never have been made. Each ion has the lowest form that any start reached. Other isomers weren't searched for, and may lie lower. Thresholds of attachment aren't checked against measurements."], "members": [{"member": "e⁻ + MoBr(CO)2 → Mo(CO)2⁻ + Br", "note": "The methods disagree on the spin of MoBr(CO)2: the doublet is lower in B2GP-PLYP-D3(BJ), by up to 0.06 eV. The relaxed MoBr(CO)2 is taken as the quartet in every method. ωB97M-V is 0.46 eV from CCSD(T) for this value, so the main value is unsure.", "ωB97M-V": 2.72, "PBE0-D3(BJ)": 2.47, "r²SCAN-D4": 2.36, "B2GP-PLYP-D3(BJ)": 2.28, "CCSD(T)": 2.26}, {"member": "e⁻ + MnBr(CO)2 → Mn(CO)2⁻ + Br", "note": "The methods disagree on the spin of Mn(CO)2⁻: the quintet is lower in ωB97M-V, by up to 0.03 eV. The relaxed Mn(CO)2⁻ is taken as the triplet in every method. In the reference determinant of B2GP-PLYP-D3(BJ), MnBr(CO)2 is a mixture of spins (⟨S²⟩ is 6.58, against 6.00 for a pure quintet), which makes B2GP-PLYP-D3(BJ) less sure. Its own record has more doubts.", "ωB97M-V": 3.17, "PBE0-D3(BJ)": 2.86, "r²SCAN-D4": 2.58, "B2GP-PLYP-D3(BJ)": 3.06, "CCSD(T)": 3.09}, {"member": "e⁻ + FeBr(CO)2 → Fe(CO)2⁻ + Br", "note": "The methods disagree on the spin of FeBr(CO)2: the doublet is lower in r²SCAN-D4 and B2GP-PLYP-D3(BJ), by up to 0.14 eV. The relaxed FeBr(CO)2 is taken as the quartet in every method. The methods disagree on the spin of Fe(CO)2⁻: the quartet is lower in r²SCAN-D4, by up to 0.31 eV. The relaxed Fe(CO)2⁻ is taken as the doublet in every method. Its own record has more doubts.", "ωB97M-V": 2.79, "PBE0-D3(BJ)": 2.67, "r²SCAN-D4": 2.61, "B2GP-PLYP-D3(BJ)": 2.81, "CCSD(T)": 2.6}, {"member": "e⁻ + RuBr(CO)2 → Ru(CO)2⁻ + Br", "ωB97M-V": 2.25, "PBE0-D3(BJ)": 2.14, "r²SCAN-D4": 2.09, "B2GP-PLYP-D3(BJ)": 1.86, "CCSD(T)": 1.98}, {"member": "e⁻ + CoBr(CO)2 → Co(CO)2⁻ + Br", "note": "The methods disagree on the spin of Co(CO)2⁻: the triplet is lower in B2GP-PLYP-D3(BJ), by up to 0.11 eV. The relaxed Co(CO)2⁻ is taken as the singlet in every method. In ωB97M-V, Co(CO)2⁻ is a mixture of spins (⟨S²⟩ is 1.20, against 0.00 for a pure singlet), and no energy is corrected for that.", "ωB97M-V": 2.66, "PBE0-D3(BJ)": 2.52, "r²SCAN-D4": 2.34, "B2GP-PLYP-D3(BJ)": 2.92, "CCSD(T)": 2.5}, {"member": "e⁻ + RhBr(CO)2 → Rh(CO)2⁻ + Br", "ωB97M-V": 1.28, "PBE0-D3(BJ)": 1.18, "r²SCAN-D4": 1.11, "B2GP-PLYP-D3(BJ)": 0.65, "CCSD(T)": 1.02}, {"member": "e⁻ + IrBr(CO)2 → Ir(CO)2⁻ + Br", "ωB97M-V": 1.54, "PBE0-D3(BJ)": 1.45, "r²SCAN-D4": 1.41, "B2GP-PLYP-D3(BJ)": 1.12, "CCSD(T)": 1.26}, {"member": "e⁻ + PtBr(CO)2 → Pt(CO)2⁻ + Br", "ωB97M-V": 0.78, "PBE0-D3(BJ)": 0.67, "r²SCAN-D4": 0.68, "B2GP-PLYP-D3(BJ)": 0.63, "CCSD(T)": 0.66}], "agreement": {"margin": 0.05, "all methods": {"on_each_member's_sign": {"agree": 8, "disagree": 0}, "on_each_pair's_order": {"agree": 24, "disagree": 2, "too_close_to_tell": 2}}, "PBE0-D3(BJ) against ωB97M-V": {"on_each_member's_sign": {"agree": 8, "disagree": 0}, "on_each_pair's_order": {"agree": 27, "disagree": 0, "too_close_to_tell": 1}, "mean_difference": -0.154, "mean_absolute_difference_as_percent_of_the_mean_size": 7.2, "mean_absolute_difference_in_changes_between_members_as_percent_of_their_mean_size": 8.5}, "r²SCAN-D4 against ωB97M-V": {"on_each_member's_sign": {"agree": 8, "disagree": 0}, "on_each_pair's_order": {"agree": 26, "disagree": 0, "too_close_to_tell": 2}, "mean_difference": -0.251, "mean_absolute_difference_as_percent_of_the_mean_size": 11.7, "mean_absolute_difference_in_changes_between_members_as_percent_of_their_mean_size": 18.0}, "B2GP-PLYP-D3(BJ) against ωB97M-V": {"on_each_member's_sign": {"agree": 8, "disagree": 0}, "on_each_pair's_order": {"agree": 25, "disagree": 2, "too_close_to_tell": 1}, "mean_difference": -0.233, "mean_absolute_difference_as_percent_of_the_mean_size": 14.1, "mean_absolute_difference_in_changes_between_members_as_percent_of_their_mean_size": 34.4}, "CCSD(T) against ωB97M-V": {"on_each_member's_sign": {"agree": 8, "disagree": 0}, "on_each_pair's_order": {"agree": 27, "disagree": 1}, "mean_difference": -0.228, "mean_absolute_difference_as_percent_of_the_mean_size": 10.6, "mean_absolute_difference_in_changes_between_members_as_percent_of_their_mean_size": 13.7}}}]}